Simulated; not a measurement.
{"formula": "La2ScRhO6", "space_group": "P2_1/c", "property": "dielectric response", "method": {"name": "r²SCAN perturbation theory, at 0 K", "program": "dft"}, "notes": ["The indices and the reflectance, at normal incidence, hold well below the gap and above the vibrations, and the polarisability is by Clausius and Mossotti's relation. A single permittivity is a mean over directions, and the single index and the reflectance follow from the mean electronic permittivity. The principal indices are listed lowest first, and the birefringence is their spread.", "Tensors have x along a and y in the plane of a and b, and a Born tensor is that of the atom at its site's listed position, with a row for each direction of the field. An element's sites are numbered in the structure's order.", "The listed frequencies are harmonic, at Γ and transverse, with each degenerate set given once. Stability away from Γ wasn't calculated.", "The remaining notes are on the crystal's structure and ground state.", "In our tests on compounds of Rh, Ir, Pd, Pt or Au with oxygen or a halogen, the gap in r²SCAN was typically 30 to 50% narrower than HSE06's, which may itself be too wide."], "caution": "Some of these results are doubtful; see the notes after them.", "structure": {"cell": {"a": 5.618, "b": 5.716, "c": 9.741, "beta": 124.95}, "sites": [["La", "4e", 0.2611, 0.0455, 0.7507], ["Sc", "2a", 0, 0, 0], ["Rh", "2d", 0.5, 0, 0.5], ["O", "4e", 0.1636, 0.0239, 0.2518], ["O", "4e", 0.255, 0.7062, 0.0472], ["O", "4e", 0.3422, 0.2083, 0.0461]], "relaxed_in": "r²SCAN", "starting_structure": "a guess, made by putting other elements into another crystal's structure, and relaxing or resizing it with learned potentials"}, "values": {"static_permittivity": 23.0, "electronic_permittivity": 5.56, "ionic_permittivity": 17.4, "refractive_index": 2.36, "principal_refractive_indices": [2.346, 2.358, 2.369], "birefringence": 0.023, "reflectance_below_the_gap": 0.163, "electronic_polarisability_Å3_per_formula_unit": 18.5, "static_permittivity_tensor": [[23.1, 0, 0.3], [0, 22.7, 0], [0.3, 0, 23.0]], "electronic_permittivity_tensor": [[5.55, 0, -0.02], [0, 5.61, 0], [-0.02, 0, 5.51]], "born_charges_e": [{"site": "La", "mean": 4.33, "tensor": [[4.47, -0.32, -0.12], [-0.25, 4.33, 0.09], [0.04, 0.2, 4.18]]}, {"site": "Sc", "mean": 4.61, "tensor": [[4.59, -0.36, 0.49], [0.21, 4.62, 0.1], [-0.29, 0.18, 4.6]]}, {"site": "Rh", "mean": 2.13, "tensor": [[2.15, -0.03, 0.1], [-0.16, 2.1, 0], [-0.14, 0.09, 2.15]]}, {"site": "O1", "mean": -2.58, "tensor": [[-2.36, -0.24, -0.15], [-0.27, -1.9, 0.08], [-0.04, -0.05, -3.46]]}, {"site": "O2", "mean": -2.57, "tensor": [[-2.81, 0.74, -0.03], [0.65, -2.84, 0.19], [0.13, 0.13, -2.06]]}, {"site": "O3", "mean": -2.55, "tensor": [[-2.67, -0.63, 0.01], [-0.72, -2.94, 0.21], [0.08, 0.25, -2.03]]}], "infrared_active_frequencies_cm-1": [81, 114, 118, 140, 149, 150, 155, 157, 198, 249, 267, 268, 289, 292, 309, 318, 318, 325, 331, 336, 356, 356, 371, 382, 387, 426, 463, 516, 519, 531, 533, 534, 545], "permittivity_that_each_adds": [0.01, 0.48, 0.25, 3.17, 3.24, 1.16, 1.78, 0.65, 0.02, 0.04, 0.08, 0.2, 0.12, 0.22, 0.08, 0.47, 0.06, 0.11, 0.5, 0.95, 0.0, 0.06, 0.69, 0.99, 0.14, 0.02, 0.03, 0.69, 0.01, 0.62, 0.0, 0.53, 0.04], "other_optical_frequencies_cm-1": [93, 99, 127, 129, 145, 156, 171, 195, 209, 252, 269, 308, 319, 349, 373, 376, 382, 458, 593, 593, 598, 647, 680, 685], "highest_polar_longitudinal_frequency_cm-1": 667}, "ground_state": {"method": "r²SCAN", "program": "dft", "energy_above_hull_meV_per_atom": 0, "magnetic_order": "none"}, "notes_on_the_results": {"notes": ["The k-mesh may be coarse for the vibrations. It wasn't refined further, since a small error in their forces would change the static permittivity by under 4%.", "Of the 17.4 that the ions add to the mean permittivity, 3.24 comes from the vibration at 149 cm⁻¹ (kinetic energy 41% La, 31% Rh and 22% O), 3.17 from that at 140 cm⁻¹ (34% La, 31% O and 31% Rh) and 1.78 from that at 155 cm⁻¹ (41% Rh, 36% La and 21% O). The lowest vibration that adds 0.1 or more is at 114 cm⁻¹ (83% La and 11% Sc), and adds 0.48. The polar vibrations' mean frequency, weighted by what each adds and taken over inverse squares, is 176 cm⁻¹.", "The lowest optical vibration's kinetic energy is 89% La, and the highest one's 100% O.", "The structure's symmetry forbids piezoelectricity."], "on_the_method": {"known_error": "In our tests against measurements, in r²SCAN, electronic permittivities over 5, in transition metals' compounds, were typically 16% too high (12 crystals), and static ones from 20 to 40 were 16% off (20, mostly measured at room temperature)."}}, "run_times": {"this_property": ["r²SCAN DFPT Γ-point phonons, permittivity and Born charges with their ground state (20 atoms, 60 k-points, further k-points of its own for the field's response): 2.1 min on 16 vCPUs (Intel Xeon)."]}}